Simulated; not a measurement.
{"formula": "K3Ce2YO6", "space_group": "C2/m", "property": "Bader charges", "method": {"name": "r²SCAN+U (U = 1 eV on Ce), with Bader's analysis of the density", "program": "our DFT code", "known_error": "In our tests on over 100 crystals, our DFT code's and VASP's mean charges of an element differed by 0.01 e in the median, and by about 0.3 e at most, in perchlorates, where our DFT code's match a calculation with all the electrons."}, "notes": ["A Bader charge is not an oxidation state: in a salt it's usually smaller, and in an alloy it also counts how the atoms share the space.", "Our own script averages the atoms' charges, and gives any maximum of the density on a bond between two like atoms of a non-metal or metalloid to those atoms.", "The remaining notes are on the crystal's structure and ground state.", "In our tests on UO₂, CeO₂ and CeF₃, the gap in r²SCAN+U was about 1 to 3 eV too narrow (against the measured gaps in Chen and Kaltsoyannis, J. Phys. Chem. C 126, 11426, 2022; Lukens et al., Chemical Science, 2023; and Itoh et al., Journal of Luminescence, 2009).", "r²SCAN+U can choose the wrong magnetic order, or give one to a crystal that really has none."], "structure": {"cell": {"a": 6.222, "b": 10.776, "c": 6.545, "beta": 108.47}, "sites": [["K", "2a", 0, 0, 0], ["K", "4g", 0, 0.3354, 0], ["Ce", "4h", 0, 0.1668, 0.5], ["Y", "2d", 0, 0.5, 0.5], ["O", "4i", 0.2419, 0, 0.6898], ["O", "8j", 0.2241, 0.3393, 0.6902]], "relaxed_in": "r²SCAN+U (U = 1 eV on Ce)", "starting_structure": "a calculated one from the Alexandria database"}, "values": {"mean_charges_e": {"K": 0.81, "Ce": 2.02, "Y": 2.17, "O": -1.44}, "mean_basin_volumes_Å3": {"K": 19.4, "Ce": 18.4, "Y": 13.0, "O": 16.7}}, "ground_state": {"method": "r²SCAN+U", "program": "our DFT code", "energy_above_hull_meV_per_atom": 6, "magnetic_order": "antiferromagnetic"}, "run_times": {"this_property": ["Our DFT code, r²SCAN+U single point with Bader charges (12 atoms, 192 k-points, spin-polarised): 81 s on 16 vCPUs (Intel Xeon)."]}}